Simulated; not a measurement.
{"formula": "NaCaGdF6", "space_group": "P3", "property": "Mössbauer parameters", "of": {"nucleus": "155Gd"}, "method": {"name": "r²SCAN", "program": "dft", "known_error": "In our tests its isomer shifts missed 17 measured ones by 0.02 mm/s on average, of a range of 0.7."}, "notes": ["The parameters are for atoms at rest. Velocities are for the γ ray of 86.5 keV. The coupling is eQVzz, for the ground level's tabulated quadrupole moment Q of +1270 mb (Stone, IAEA, INDC(NDS)-0833, 2021).", "The isomer shift is against a source in SmPd₃, from the density at the nucleus by a straight line that is fitted to the measured shifts of 17 sites. Thirteen of those sites are in closely related silicides, and none is in an oxide. In our tests on three metals, Vzz was 0.4 to 1.6 times the measured one.", "Spin–orbit coupling is left out, which can move the gradients at and beside Gd. In our tests it moved some heavy elements' by next to nothing, and Bi's in Bi₂Se₃ by over half.", "The gradients are those of the magnetic state, whose order, uneven filling of the orbitals or slight distortion can give a site a gradient or an asymmetry that the structure's symmetry forbids.", "The remaining notes are on the crystal's structure and ground state.", "The gap of a halide in r²SCAN is typically 25 to 35% too narrow, by our tests.", "r²SCAN can choose the wrong magnetic order, or give one to a crystal that really has none."], "caution": "The crystal's structure or ground state is in some doubt; see the notes after the results.", "structure": {"cell": {"a": 5.986, "c": 3.598}, "sites": [["Na", "1a", 0, 0, 0], ["Ca", "1b", "1/3", "2/3", 0.2333], ["Gd", "1c", "2/3", "1/3", 0.7201], ["F", "3d", 0.0761, 0.6914, 0.7291], ["F", "3d", 0.3955, 0.0895, 0.2226]], "relaxed_in": "r²SCAN", "starting_structure": "a calculated one, made by putting other elements into a structure from the Materials Project or the Crystallography Open Database and relaxing it with the learned potential PET-OMat"}, "values": {"sites": {"Gd": {"isomer_shift_mm_per_s": 0.61, "quadrupole_coupling_mm_per_s": -1.06, "Vzz_1e21_V_per_m2": -2.41, "asymmetry": 0, "Vzz_axis": "along c"}}}, "ground_state": {"method": "r²SCAN", "program": "dft", "energy_above_hull_meV_per_atom": 0, "magnetic_order": "antiferromagnetic", "kind_of_order_is_decided_in_this_method": false}, "notes_on_the_results": {"notes": ["No hyperfine field is given, since in our tests at Eu and Gd its contact part was 3 to 8 times the whole measured field.", "The remaining notes are on the crystal's structure and ground state.", "The magnetic order is undecided, since the lowest states are too close to rank with confidence.", "The gap depends on the order: in r²SCAN and on the same k-points, another state, with a net moment of 7.0 μB per formula unit, has a gap that is 0.12 eV narrower."]}, "run_times": {"this_property": ["r²SCAN single point with electric field gradients (18 atoms, 192 k-points, spin-polarised): 23 s on 16 vCPUs (Intel Xeon)."]}}